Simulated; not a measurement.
{"formula": "Li2Cd2TeO6", "space_group": "C2/m", "property": "electric field gradients and quadrupole couplings", "method": {"name": "r²SCAN", "program": "dft", "known_error": "In our tests on 74 crystals, 83 quadrupole couplings of various elements lay typically 10% from the measured ones, and within 25% four times in five, though small ones can be far off."}, "notes": ["The gradients are for atoms at rest. Vzz is the tensor's principal value of largest size. A coupling is the size of eQVzz/h, for the isotope's tabulated quadrupole moment Q (Stone, IAEA, INDC(NDS)-0833, 2021). A site's number counts its element's sites in the structure's order.", "Spin–orbit coupling is left out, which can move the gradients at and beside Te. In our tests it moved some heavy elements' by next to nothing, and Bi's in Bi₂Se₃ by over half.", "The remaining notes are on the crystal's structure and ground state.", "The gap of an oxide of Zn, Cd, In or tetravalent Sn in r²SCAN is often half the real one."], "values": {"sites": {"Li": {"Vzz_1e21_V_per_m2": -0.24, "asymmetry": 0.54, "Vzz_axis": "towards a neighbouring O", "isotope": "7Li", "quadrupole_coupling_size_MHz": 0.23, "highest_NQR_line_MHz": 0.12}, "Cd": {"Vzz_1e21_V_per_m2": 6.41, "asymmetry": 0.07}, "Te": {"Vzz_1e21_V_per_m2": 2.34, "asymmetry": 0.26}, "O1": {"Vzz_1e21_V_per_m2": 8.31, "asymmetry": 0.12, "isotope": "17O", "quadrupole_coupling_size_MHz": 5.15, "highest_NQR_line_MHz": 1.54}, "O2": {"Vzz_1e21_V_per_m2": 9.86, "asymmetry": 0.27, "isotope": "17O", "quadrupole_coupling_size_MHz": 6.1, "highest_NQR_line_MHz": 1.8}}}, "structure": {"cell": {"a": 5.664, "b": 9.715, "c": 5.231, "beta": 104.92}, "sites": [["Li", "4g", 0, 0.1348, 0], ["Cd", "4h", 0, 0.3372, 0.5], ["Te", "2c", 0, 0, 0.5], ["O", "4i", 0.2191, 0, 0.2714], ["O", "8j", 0.1884, 0.1447, 0.719]], "relaxed_in": "r²SCAN", "starting_structure": "a calculated one from the Alexandria database"}, "ground_state": {"method": "r²SCAN", "program": "dft", "energy_above_hull_meV_per_atom": 67, "magnetic_order": "none"}, "run_times": {"this_property": ["r²SCAN single point with electric field gradients (11 atoms, 288 k-points): 19 s on 4 vCPUs (Intel Xeon)."]}}